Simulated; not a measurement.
{"formula": "Sr9In4N", "space_group": "I4/m", "property": "magnetic ground state among collinear orders", "method": {"name": "r²SCAN", "program": "dft", "known_error": "On metals with no moment on V to Ni or in an f shell in our tests, it told rightly whether a magnet has a net moment or is an antiferromagnet in 4 of 7, gave moments to 7 of 18 that have no magnetic order, and made weak magnets' moments several times too large. Its competing phases and elements may have used any of our builds. Put on one zero, their energies agreed within 0.13 meV per atom in nine of ten, but about one magnetic run in fifty ended in another state."}, "notes": ["The moments are spins alone, and a site's is that within a sphere whose radius is about 0.4 of its atom's shortest bond."], "caution": "Some of these results are doubtful; see the notes after them.", "values": {"magnetic_order": "antiferromagnetic", "kind_of_order_is_decided_in_this_method": false, "net_moment_μB_per_formula_unit": 0.0, "site_moments_μB": {"In": [0.18, -0.18]}, "list_of_orders": [{"order": "the ground state's order (spins opposed in all of the In–In pairs at 4.56 Å)", "energy_meV_per_magnetic_atom": -2.2}, {"order": "parallel spins (0.1 μB on In)", "energy_meV_per_magnetic_atom": 0}, {"order": "no moments", "energy_meV_per_magnetic_atom": 3.2}]}, "structure": {"cell": {"a": 13.411, "c": 5.657}, "sites": [["Sr", "2a", 0, 0, 0], ["Sr", "8h", 0.1079, 0.3655, 0], ["Sr", "8h", 0.3335, 0.5885, 0], ["In", "8h", 0.1161, 0.7578, 0], ["N", "2b", 0, 0, 0.5]], "relaxed_in": "r²SCAN", "starting_structure": "a calculated one, made by putting other elements into a structure from the Materials Project or the Crystallography Open Database and relaxing it with the learned potential PET-OMat"}, "ground_state": {"method": "r²SCAN", "program": "dft", "energy_above_hull_meV_per_atom": 26}, "notes_on_the_results": {"notes": ["By their coarse meshes of k-points, the list's energies can be several meV off.", "The magnetic order is undecided, since the lowest states are too close to rank with confidence. One of them has a net moment of 2.0 μB per formula unit, and the values are for another. Spins are opposed in all of the In–In pairs at 4.58 Å and in all at 5.09 Å. The spins form (111) layers 1.1 to 1.3 Å apart, two up and two down. Only some starts reach its moments, and DFT often gives such a metal moments that the real one lacks, so this one's may not be real.", "This is the lowest state found from 11 collinear starts. The list's distances and energies, per In, are from rougher runs with fewer k-points, on the structure relaxed from parallel spins. With the two compared states relaxed and with the full k-points, this state lies 1.1 meV per In below parallel spins."]}}